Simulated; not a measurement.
{"material": "amorphous Si₆₄C₂₀H₈N₈ at 2.433 g/cm³", "nominal_atomic_percent": {"C": 20.0, "H": 8.0, "N": 8.0, "Si": 64.0}, "how_its_cells_were_made": "Learned potentials (NEPs) cooled 6 melts of about 105 atoms (starting temperature 3200 to 3500 K) at 7.2 to 28 K/ps, at the stated density. Of several coolings of each, the amorphous one of lowest energy was annealed by the learned potential PET-MAD. The amorphous ones were 6 from the NEP fitted to PBEsol. VASP, in r²SCAN+rVV10 without spin, then relaxed each glass's atoms at 0 K. Springs hindered gas molecules from forming while it was hot. The density is an input. So fast a quench leaves far more dangling bonds than a real film has, and the composition may really crystallise or unmix.", "cell": "Number 2 of 6. One cell's values scatter about the glass's.", "atoms_in_the_cell": {"C": 21, "H": 9, "N": 9, "Si": 69}, "structure": {"method": "A learned potential's quench, last relaxed in r²SCAN+rVV10 by our DFT code.", "cubic_cell_side_angstrom": 11.664, "positions_angstrom": {"C": [[0.26, 10.44, 6.83], [3.9, 1.09, 2.45], [3.96, 0.15, 6.64], [2.05, 10.83, 9.65], [9.93, 0.73, 8.14], [6.81, 8.08, 7.55], [1.46, 1.55, 7.64], [6.61, 9.8, 4.54], [8.2, 10.16, 9.49], [8.63, 10.16, 6.46], [1.45, 2.24, 1.56], [10.49, 8.63, 4.75], [6.61, 0.9, 10.92], [9.99, 8.08, 8.02], [1.57, 2.65, 10.08], [1.67, 10.65, 1.16], [5.15, 10.26, 9.25], [6.88, 0.66, 7.86], [4.09, 8.41, 11.47], [11.5, 0.69, 0.01], [4.22, 1.44, 9.23]], "H": [[8.61, 4.13, 10.4], [9.75, 5.58, 0.27], [10.96, 5.34, 9.65], [11.51, 8.58, 1.09], [11.14, 3.45, 0.03], [5.75, 4.24, 11.61], [9.01, 6.47, 2.21], [6.97, 5.77, 9.06], [1.2, 3.92, 5.83]], "N": [[8.62, 9.31, 2.45], [3.14, 4.12, 2.43], [4.04, 11.45, 11.59], [4.52, 9.98, 2.26], [6.2, 7.85, 2.18], [11.11, 9.73, 10.48], [6.68, 9.72, 0.25], [3.97, 2.67, 0.08], [7.8, 7.46, 4.69]], "Si": [[3.3, 2.55, 1.64], [8.36, 3.99, 4.03], [5.29, 5.28, 6.21], [4.94, 7.19, 10.22], [2.36, 1.09, 9.21], [5.09, 3.04, 8.63], [8.42, 5.15, 11.46], [5.03, 2.91, 6.25], [11.36, 11.65, 3.64], [6.63, 4.47, 1.12], [6.85, 5.8, 4.51], [5.79, 6.18, 2.49], [0.95, 3.24, 8.36], [2.89, 1.6, 6.35], [7.12, 1.53, 6.21], [5.05, 10.51, 3.86], [9.13, 2.85, 5.93], [5.37, 1.14, 3.41], [5.04, 0.13, 8.1], [1.43, 9.69, 8.18], [3.7, 10.19, 10.45], [7.1, 6.22, 7.48], [9.59, 7.0, 4.9], [7.98, 11.14, 4.94], [7.32, 8.88, 5.97], [9.69, 10.04, 3.67], [8.25, 8.47, 8.79], [11.44, 8.43, 9.29], [0.69, 0.53, 1.67], [1.33, 2.72, 4.94], [6.61, 10.66, 10.4], [2.98, 6.34, 6.29], [9.53, 10.45, 10.75], [4.74, 1.27, 11.0], [0.48, 6.25, 9.85], [0.39, 5.52, 2.43], [3.47, 11.2, 1.54], [3.47, 10.47, 5.55], [9.77, 1.07, 11.16], [0.75, 10.83, 11.05], [1.18, 10.52, 5.14], [1.46, 3.57, 2.84], [8.47, 11.28, 7.98], [10.95, 1.64, 5.17], [0.55, 2.41, 11.59], [11.49, 0.59, 7.19], [7.1, 1.9, 9.31], [1.14, 8.94, 1.76], [9.59, 6.29, 7.23], [4.04, 5.09, 9.43], [7.31, 6.85, 10.28], [10.34, 9.37, 6.54], [2.05, 5.35, 8.21], [0.68, 8.56, 4.08], [9.42, 2.18, 9.15], [3.26, 8.6, 6.99], [1.9, 6.56, 4.15], [2.86, 3.77, 10.89], [3.51, 5.85, 2.55], [7.81, 1.0, 0.82], [7.08, 2.6, 2.5], [5.36, 8.99, 1.11], [1.52, 5.62, 0.17], [2.78, 7.44, 0.87], [8.2, 10.23, 1.02], [9.82, 5.57, 3.1], [7.3, 8.57, 3.31], [5.17, 8.6, 8.36], [10.27, 3.96, 7.79]]}}, "density": {"method": "It's an input.", "g_per_cm3": 2.43}, "pressure": {"method": "The static pressure at that density, in r²SCAN+rVV10 by our DFT code.", "known_error": "It was within 1.5 GPa of VASP's in 19 films. It depends on the quench, and isn't a prediction of a deposited film's stress.", "gpa": -2.2}, "thermal_conductivity": {"method": "Calculated by the harmonic theory of Allen and Feldman, in r²SCAN+rVV10 without spin, by our plane-wave PAW DFT code. That relaxed the cell's atoms again at its volume, to 0.003 eV/Å, and found its force constants by perturbation theory, at 500 eV and the k-point (¼, ¼, ¼). They were interpolated to 4×4×4 wavevectors, with the long-ranged forces of the Born charges. A mode's diffusivity sums its couplings to the others by the heat flux, and we gave that sum's delta function a Gaussian's standard deviation of 1.3 meV, which is four spacings of the lower half of the modes. The modes have Bose–Einstein statistics, and the structure is frozen at every temperature. Anharmonicity, the long free paths of sound waves, any electrons' heat and a film's interfaces are left out.", "known_error": "It failed its check, and can read far too low. For 17 films of silicon nitride, silicon and carbon at room temperature, it gave a median 0.7 of the measured value, and 0.4 to 1.0 for eight in ten. It told them apart no better than one constant does. Hydrogenated silicon came out at a third of the measured value, and a bulk diamond-like carbon at under a tenth. Three carbon films read 0.8 to 1.5 at room temperature, and 0.4 to 0.9 at 100 K.", "cautions": ["Some of these results are doubtful; see the notes after them."], "at_300_k_w_per_m_k": 0.806, "along_x_y_and_z_at_300_k_w_per_m_k": [0.855, 0.753, 0.811], "by_temperature_w_per_m_k": {"100 K": 0.398, "150 K": 0.572, "200 K": 0.685, "250 K": 0.758, "300 K": 0.806, "400 K": 0.865, "500 K": 0.896, "600 K": 0.915}, "notes_on_the_results": {"cautions": ["In this cell, halving or doubling the Gaussian changes the value at 100 K by 17%."]}}, "dielectric_response": {"method": "Perturbation theory in r²SCAN+rVV10 by our DFT code, on a shifted 2×2×2 mesh, with the ions' part from the harmonic modes at Γ. One soft mode can dominate that part in a cell.", "known_error": "These weren't checked against measurements, and defect levels in a quenched cell's gap can inflate them. In 16 cells the electronic constant was a median 7% above that of a method in VASP, and the static one 11%.", "electronic_dielectric_constant": 11.3, "static_dielectric_constant": 14.4, "mean_born_charges_e": {"C": -2.99, "H": -0.63, "N": -3.22, "Si": 1.41}}, "run_times": ["r²SCAN+rVV10 relaxation, perturbation theory with a field and Allen–Feldman sums in our DFT code (108 atoms): 884 s on 16 vCPUs (AMD EPYC)."]}